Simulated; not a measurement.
{"formula": "Sb5O6(PO4)", "space_group": "P2_12_12_1", "property": "dielectric response", "method": {"name": "r²SCAN perturbation theory, at 0 K", "program": "dft", "known_error": "In our tests against measurements, in r²SCAN, electronic permittivities of main-group and closed-shell compounds were typically 4% too high (65 crystals), and static ones from 20 to 40 were 16% off (20, mostly measured at room temperature)."}, "notes": ["The indices and the reflectance, at normal incidence, hold well below the gap and above the vibrations, and the polarisability is by Clausius and Mossotti's relation. A single permittivity is a mean over directions, and the single index and the reflectance follow from the mean electronic permittivity. The principal indices are listed lowest first, and the birefringence is their spread.", "Tensors have x along a and y in the plane of a and b, and a Born tensor is that of the atom at its site's listed position, with a row for each direction of the field. An element's sites are numbered in the structure's order.", "The listed frequencies are harmonic, at Γ and transverse, with each degenerate set given once. Stability away from Γ wasn't calculated.", "The static permittivity is for a cell that keeps its shape, so it leaves out any part from a piezoelectric strain.", "The values leave out spin–orbit coupling.", "The remaining notes are on the crystal's structure and ground state.", "The gap in r²SCAN is typically 20 to 30% too narrow, by our tests."], "structure": {"cell": {"a": 6.838, "b": 7.187, "c": 20.028}, "sites": [["Sb", "4a", 0.0903, 0.2305, 0.1456], ["Sb", "4a", 0.0915, 0.4957, 0.8047], ["Sb", "4a", 0.1092, 0.5339, 0.5004], ["Sb", "4a", 0.1244, 0.7232, 0.1886], ["Sb", "4a", 0.1493, 0.979, 0.8393], ["P", "4a", 0.0967, 0.0952, 0.5271], ["O", "4a", 0.0323, 0.9803, 0.3434], ["O", "4a", 0.0674, 0.6308, 0.2803], ["O", "4a", 0.0668, 0.1767, 0.5973], ["O", "4a", 0.0764, 0.4707, 0.9944], ["O", "4a", 0.1127, 0.2611, 0.4757], ["O", "4a", 0.1215, 0.6288, 0.4099], ["O", "4a", 0.1546, 0.09, 0.7463], ["O", "4a", 0.1502, 0.454, 0.7025], ["O", "4a", 0.2166, 0.0222, 0.0222], ["O", "4a", 0.2256, 0.737, 0.7999]], "relaxed_in": "r²SCAN", "starting_structure": "a measured one from the Crystallography Open Database"}, "values": {"static_permittivity": 20.9, "electronic_permittivity": 4.43, "ionic_permittivity": 16.5, "refractive_index": 2.1, "principal_refractive_indices": [2.047, 2.107, 2.157], "birefringence": 0.11, "reflectance_below_the_gap": 0.127, "electronic_polarisability_Å3_per_formula_unit": 31.3, "static_permittivity_tensor": [[31.9, 0, 0], [0, 16.5, 0], [0, 0, 14.4]], "electronic_permittivity_tensor": [[4.65, 0, 0], [0, 4.44, 0], [0, 0, 4.19]], "born_charges_e": [{"site": "Sb1", "mean": 3.38, "tensor": [[2.8, 0.09, -0.39], [0.08, 3.84, 0.29], [0.09, 0.59, 3.5]]}, {"site": "Sb2", "mean": 3.73, "tensor": [[3.99, -0.37, -0.03], [-0.37, 3.7, 0.48], [0.23, 0.25, 3.48]]}, {"site": "Sb3", "mean": 3.98, "tensor": [[4.89, -0.02, 0.28], [0.01, 3.4, -0.35], [-0.06, -0.65, 3.64]]}, {"site": "Sb4", "mean": 4.07, "tensor": [[4.89, 0.9, 0.68], [0.82, 4.14, 0.43], [0.38, 0.13, 3.17]]}, {"site": "Sb5", "mean": 3.78, "tensor": [[4.88, 0.16, 0.68], [0.3, 3.43, -0.2], [0.41, -0.14, 3.04]]}, {"site": "P", "mean": 4.3, "tensor": [[4.33, -0.08, 0.1], [-0.09, 4.1, -0.23], [-0.07, 0.45, 4.48]]}, {"site": "O1", "mean": -2.59, "tensor": [[-3.31, 0.42, -0.17], [-0.67, -3.5, 0.51], [-0.16, 0.82, -0.96]]}, {"site": "O2", "mean": -2.3, "tensor": [[-2.48, 0.19, 0.75], [0.6, -1.62, -0.14], [0.88, 0.17, -2.82]]}, {"site": "O3", "mean": -2.3, "tensor": [[-1.66, 0.01, 0.35], [-0.07, -1.85, -0.25], [0.35, -0.41, -3.38]]}, {"site": "O4", "mean": -2.28, "tensor": [[-3.76, 0.92, -0.67], [0.66, -1.66, 0.3], [-0.47, 0.42, -1.43]]}, {"site": "O5", "mean": -2.06, "tensor": [[-1.12, -0.09, 0.08], [-0.01, -3.23, 0.47], [0.08, 0.7, -1.82]]}, {"site": "O6", "mean": -2.18, "tensor": [[-1.63, 0.3, -0.23], [0.54, -1.41, 1.13], [-0.78, 0.95, -3.5]]}, {"site": "O7", "mean": -2.41, "tensor": [[-2.55, -0.9, -0.17], [-0.83, -2.14, 0.88], [-0.13, 0.18, -2.54]]}, {"site": "O8", "mean": -2.47, "tensor": [[-3.41, 0.76, 0.12], [0.79, -1.8, -0.43], [-0.12, 0.11, -2.2]]}, {"site": "O9", "mean": -2.37, "tensor": [[-3.75, 0.99, -0.32], [0.81, -1.73, -0.05], [-0.32, 0.02, -1.64]]}, {"site": "O10", "mean": -2.28, "tensor": [[-2.12, -0.47, 0.19], [-0.37, -3.69, -0.51], [0.01, -0.38, -1.02]]}], "infrared_active_frequencies_cm-1": [25, 34, 43, 44, 48, 51, 53, 57, 60, 68, 71, 72, 73, 77, 84, 84, 86, 86, 92, 94, 101, 102, 107, 109, 112, 115, 116, 119, 120, 131, 131, 133, 136, 136, 142, 145, 150, 152, 158, 165, 165, 167, 167, 169, 170, 176, 177, 179, 184, 186, 189, 198, 199, 200, 204, 204, 207, 208, 213, 215, 224, 228, 233, 239, 254, 255, 255, 261, 273, 276, 278, 280, 280, 293, 295, 296, 329, 333, 357, 366, 366, 373, 377, 377, 392, 408, 409, 420, 428, 429, 435, 440, 444, 449, 457, 463, 464, 465, 470, 471, 505, 507, 509, 513, 533, 537, 548, 563, 563, 564, 565, 571, 585, 585, 592, 596, 597, 606, 610, 631, 695, 700, 707, 713, 713, 735, 775, 776, 780, 888, 917, 920, 957, 968, 969, 975, 976, 989, 1034, 1036, 1055], "permittivity_that_each_adds": [0.01, 0.24, 0.52, 1.02, 0.17, 0.1, 0.09, 0.08, 1.11, 0.37, 1.83, 0.08, 0.0, 0.02, 0.1, 0.0, 0.0, 0.0, 0.13, 0.06, 0.43, 0.55, 0.0, 0.72, 0.18, 0.12, 0.14, 0.01, 0.48, 0.49, 0.07, 0.46, 0.17, 0.02, 0.01, 1.21, 0.45, 0.05, 0.05, 0.01, 0.12, 0.07, 0.04, 0.0, 0.15, 0.02, 0.0, 0.03, 0.0, 0.02, 0.07, 0.04, 0.07, 0.11, 0.01, 0.34, 0.03, 0.02, 0.0, 0.01, 0.0, 0.02, 0.03, 0.05, 0.54, 0.09, 0.0, 0.07, 0.0, 0.0, 0.05, 0.03, 0.04, 0.38, 0.0, 0.0, 0.06, 0.08, 0.0, 0.0, 0.0, 0.31, 0.04, 0.0, 0.01, 0.16, 0.0, 0.11, 0.15, 0.02, 0.02, 0.12, 0.03, 0.01, 0.02, 0.03, 0.01, 0.0, 0.02, 0.06, 0.1, 0.0, 0.0, 0.0, 0.05, 0.0, 0.18, 0.08, 0.0, 0.0, 0.08, 0.0, 0.02, 0.0, 0.05, 0.02, 0.01, 0.0, 0.0, 0.0, 0.15, 0.04, 0.01, 0.04, 0.0, 0.0, 0.02, 0.02, 0.0, 0.0, 0.01, 0.04, 0.08, 0.01, 0.01, 0.05, 0.03, 0.02, 0.03, 0.01, 0.02], "other_optical_frequencies_cm-1": [23, 34, 54, 72, 75, 88, 92, 106, 111, 117, 125, 132, 146, 152, 164, 174, 175, 183, 199, 215, 225, 253, 259, 272, 279, 281, 296, 359, 373, 391, 419, 436, 447, 468, 473, 502, 512, 563, 565, 593, 627, 694, 710, 764, 888, 957, 975, 1035], "highest_polar_longitudinal_frequency_cm-1": 1068}, "ground_state": {"method": "r²SCAN", "program": "dft", "energy_above_hull_meV_per_atom": 6, "magnetic_order": "none"}, "notes_on_the_results": {"notes": ["Of the 16.5 that the ions add to the mean permittivity, 1.83 comes from the vibration at 71 cm⁻¹ (kinetic energy 82% Sb and 17% O). The lowest vibration that adds 0.1 or more is at 34 cm⁻¹ (66% Sb and 25% O), and adds 0.24. The polar vibrations' mean frequency, weighted by what each adds and taken over inverse squares, is 82 cm⁻¹.", "The lowest optical vibration's kinetic energy is 84% Sb and 15% O, and the highest one's 58% O and 42% P."]}, "run_times": {"this_property": ["r²SCAN DFPT Γ-point phonons, permittivity and Born charges with their ground state (64 atoms, 12 k-points, further k-points of its own for the field's response): 16 s on one H100 GPU."]}}